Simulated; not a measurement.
{"material": "amorphous SiO₂/largely crystalline HfO₂ with an oxide layer of 75% Y and 25% Nb", "family": "dipole layers between amorphous silica and largely crystalline hafnia", "design": {"dopant": "Nb", "codopant": "Y", "share": 75}, "added_cations_1e14_per_cm2": {"Nb": 1.81, "Y": 5.44}, "method": "Learned potentials made this structure. NEP89 quenched the two films, and PET-MAD relaxed them, and then, with every mass set to 25 u, melted the middle of the stack at 5000 K, held it at 3200 K for 4.5 ps, cooled it to 1400 K in 9 ps and then to 100 K, and relaxed it. r²SCAN at 500 eV (PAW, Γ point, dipole correction) then relaxed it for up to 12 steps, towards 0.12 eV/Å. Atoms tagged 0 stayed where the potentials put them, and those tagged 2 moved as one body. The undoped stacks' and crystalline oxides' values were calculated beforehand in the DFT code, with the same PAW files. A threshold shift is the vacuum step of a blank, which is the same stack with a layer of HfO₂, less this stack's.", "check_against_measurements": "This method missed its check: for six elements, differences between mean shifts were 0.32 V off, where 0.25 was allowed and predicting no change gives 0.44. That supports a large change's direction, and not its size. The other quantities are unchecked. No measured shift was compared for Nb. Measured with Y alone, in other stacks: −0.14 V for 0.1 nm of its oxide, and −0.22 V for 0.7 nm (Zheng et al., IEEE Transactions on Electron Devices, 2022).", "limits": "There is no silicon channel, gate metal or fixed charge, and the layer was put at the interface by hand. The potentials have no explicit long-range electrostatics. PET-MAD's energies favour large dipoles more than r²SCAN's do, so it probably exaggerates differences between layers. The slab's free faces can set its gap. The melt's height is fixed by an assumed volume for each oxide, which the added thickness mostly repeats.", "note": "This is one small glass. Its step scatters from glass to glass by 0.6 to 1.2 V, depending on the layer, so only the mean of many is a prediction. A state's shares are as the DFT code divides it among the atoms, and another division would give other shares.", "zero_of_the_shifts": "The blank only adds HfO₂ to HfO₂, which should shift nothing, yet its vacuum step lies 0.26 ± 0.05 V from that of the stack with no layer, for an unknown cause. So the zero of these shifts is unsure by about that much, and those from the blank were mostly more negative than the measured ones.", "threshold_shift_of_all_cells_V": {"mean": -0.374, "standard_error": 0.071, "cells": 128, "mean_from_the_stack_with_no_layer": -0.109}, "r2SCAN": {"vacuum_step_hafnia_less_silica_eV": -1.812, "slab_gap_eV": 3.335, "highest_filled_state_shares": {"O": 0.95, "Si": 0.01, "Hf": 0.02, "Nb": 0.0, "Y": 0.02}, "lowest_empty_state_shares": {"O": 0.33, "Si": 0.0, "Hf": 0.08, "Nb": 0.58, "Y": 0.01}, "threshold_shift_V": 0.461, "largest_force_left_eV_per_angstrom": 0.094, "dopants": {"Nb": {"effective_coordination_number": 4.31, "oxygen_bond_angstrom": 1.886, "share_of_its_oxygens_on_Si": 0.11, "share_of_its_oxygens_on_Hf": 0.67}, "Y": {"effective_coordination_number": 4.99, "oxygen_bond_angstrom": 2.269, "share_of_its_oxygens_on_Si": 0.23, "share_of_its_oxygens_on_Hf": 0.73}}, "Si_O_Si_bridges": 42, "oxygens_on_one_Si": 12, "O_O_bonds": 0}, "structure_from_the_learned_potentials": {"cell_angstrom": [10.5, 10.5, 29.0], "elements": "O O O O Si O O Si O Si O Si O O O O O Si Si O O Si Si Si O Si O O O Si O O O Si Si O O O Si O Si O O Si O Si O O Si O O O O O Si O O O O O O Si O Si Si O O O Si O O Si O O Hf O O O O O Hf O Hf Hf O O O Hf Hf O Hf Hf O O Hf Hf O O O O O O O O O Hf O O Hf Hf O O O O O O O Hf O O O Hf Hf Hf O Hf Hf O O O Hf O O O Hf O O O Hf O Hf O Hf O O O O O O Nb O Nb O Y O Y O O Y O O Y Y O O Y", "tags": "1110101011001110101010100111111101010000011100000000000110011100111100011122121222121121222221111111221212212122121121211121112222122112211121221111111111111111111111", "positions_angstrom": [[9.742, 6.972, 11.18], [6.695, 7.683, 14.268], [9.814, 1.737, 11.852], [5.884, 2.443, 5.381], [0.26, 0.589, 11.095], [0.564, 1.267, 5.296], [3.97, 8.473, 11.678], [8.22, 1.629, 8.181], [7.938, 8.409, 12.231], [4.373, 4.266, 12.221], [4.979, 0.571, 7.147], [3.121, 4.092, 7.564], [5.718, 1.344, 9.401], [8.928, 4.342, 11.199], [4.231, 5.553, 19.198], [8.508, 2.124, 5.142], [9.057, 1.71, 15.422], [9.2, 8.319, 5.758], [2.343, 5.45, 10.15], [8.0, 7.351, 5.152], [5.508, 9.271, 9.36], [5.835, 0.018, 8.4], [7.293, 9.066, 13.594], [1.862, 1.843, 8.658], [3.276, 1.653, 5.512], [2.738, 7.886, 8.323], [8.503, 2.173, 9.655], [3.257, 4.79, 8.998], [8.942, 5.899, 9.002], [9.747, 5.537, 10.362], [8.538, 9.927, 14.296], [0.771, 4.983, 10.226], [7.012, 6.582, 7.429], [1.855, 4.11, 16.583], [3.934, 6.487, 6.051], [2.239, 6.958, 9.558], [9.583, 1.3, 7.378], [5.411, 6.386, 5.357], [4.66, 1.943, 6.331], [0.157, 7.94, 5.109], [6.974, 6.236, 5.828], [9.799, 9.75, 10.783], [3.152, 2.07, 9.56], [8.638, 2.682, 11.173], [1.915, 0.639, 7.567], [9.534, 1.0, 5.774], [1.792, 3.168, 7.696], [2.84, 7.321, 5.192], [8.152, 7.243, 8.39], [7.395, 0.229, 7.993], [2.162, 9.77, 5.306], [4.149, 7.168, 7.493], [7.429, 4.682, 5.51], [3.195, 5.057, 6.276], [1.643, 8.293, 5.689], [4.865, 3.137, 11.15], [5.493, 5.363, 12.644], [9.048, 9.944, 5.507], [7.467, 2.858, 7.423], [4.019, 3.331, 13.534], [3.08, 5.076, 11.554], [4.194, 9.36, 10.385], [4.41, 3.12, 7.42], [1.981, 0.748, 5.921], [4.519, 1.808, 10.34], [0.717, 1.374, 9.722], [3.097, 9.233, 9.163], [4.184, 0.385, 11.138], [7.337, 3.072, 5.815], [9.196, 7.953, 7.361], [1.437, 8.235, 7.286], [8.923, 8.402, 10.959], [7.364, 2.316, 12.068], [8.907, 10.245, 17.438], [2.184, 0.591, 23.463], [0.432, 6.989, 23.887], [6.966, 5.718, 19.005], [2.188, 9.838, 21.879], [6.364, 1.916, 15.332], [5.685, 9.845, 21.875], [9.184, 0.592, 23.461], [5.685, 7.318, 22.076], [9.389, 3.192, 19.516], [5.684, 0.595, 23.459], [1.96, 3.634, 18.108], [4.124, 8.414, 20.225], [5.684, 2.068, 22.069], [7.634, 1.456, 13.866], [7.436, 8.432, 22.359], [7.435, 4.549, 23.832], [5.684, 5.844, 23.464], [0.436, 3.177, 22.361], [3.936, 4.548, 23.836], [7.018, 0.42, 19.19], [8.863, 9.856, 19.409], [4.615, 3.041, 15.386], [1.519, 10.077, 17.815], [1.972, 6.695, 19.159], [9.364, 7.781, 18.493], [0.78, 3.16, 20.316], [0.435, 4.547, 23.832], [9.185, 7.313, 22.066], [0.405, 9.066, 20.02], [7.438, 6.992, 23.886], [8.246, 5.449, 16.319], [7.436, 3.181, 22.358], [2.185, 7.31, 22.073], [4.715, 9.371, 17.901], [3.934, 8.43, 22.363], [8.608, 6.563, 19.788], [7.435, 9.799, 23.834], [0.433, 9.797, 23.83], [7.453, 3.277, 20.22], [2.185, 2.06, 22.071], [0.898, 3.194, 15.659], [3.86, 3.4, 20.289], [3.933, 6.99, 23.891], [5.622, 4.165, 19.728], [9.186, 2.063, 22.071], [5.865, 4.902, 15.24], [2.671, 7.891, 17.003], [2.274, 4.706, 19.733], [3.934, 3.181, 22.361], [3.973, 7.436, 18.455], [3.729, 0.802, 19.731], [9.456, 3.762, 15.656], [2.184, 5.841, 23.464], [5.684, 4.596, 21.877], [3.934, 1.74, 23.887], [3.936, 9.798, 23.836], [3.215, 10.031, 16.419], [7.434, 1.742, 23.884], [9.182, 9.841, 21.876], [5.367, 6.832, 16.958], [5.199, 10.13, 19.722], [9.186, 4.59, 21.875], [0.435, 1.738, 23.89], [9.904, 5.167, 19.339], [0.88, 8.13, 18.182], [8.874, 3.131, 17.576], [9.184, 5.843, 23.458], [9.835, 1.157, 19.546], [0.436, 8.426, 22.358], [2.187, 4.589, 21.88], [1.436, 0.12, 12.041], [6.349, 10.359, 13.324], [7.58, 8.386, 20.275], [3.782, 1.454, 16.18], [7.948, 8.202, 9.656], [0.727, 6.676, 15.134], [3.315, 4.492, 16.031], [6.55, 5.342, 16.98], [5.896, 3.638, 17.689], [4.518, 6.981, 14.785], [1.833, 10.272, 14.963], [1.59, 0.62, 19.907], [8.212, 3.634, 14.124], [4.18, 9.078, 14.919], [10.283, 10.372, 15.68], [2.278, 6.892, 14.21], [0.1, 8.159, 16.088], [7.504, 5.569, 13.524], [7.506, 1.415, 17.228], [9.899, 5.739, 14.25], [0.916, 5.506, 16.612], [3.179, 10.001, 13.113]]}, "structure_after_r2SCAN": {"cell_angstrom": [10.5, 10.5, 29.0], "elements": "O O O O Si O O Si O Si O Si O O O O O Si Si O O Si Si Si O Si O O O Si O O O Si Si O O O Si O Si O O Si O Si O O Si O O O O O Si O O O O O O Si O Si Si O O O Si O O Si O O Hf O O O O O Hf O Hf Hf O O O Hf Hf O Hf Hf O O Hf Hf O O O O O O O O O Hf O O Hf Hf O O O O O O O Hf O O O Hf Hf Hf O Hf Hf O O O Hf O O O Hf O O O Hf O Hf O Hf O O O O O O Nb O Nb O Y O Y O O Y O O Y Y O O Y", "tags": "1110101011001110101010100111111101010000011100000000000110011100111100011122121222121121222221111111221212212122121121211121112222122112211121221111111111111111111111", "positions_angstrom": [[9.767, 7.056, 11.119], [6.618, 7.935, 14.189], [9.764, 1.822, 11.834], [5.884, 2.443, 5.381], [0.167, 0.661, 11.039], [0.564, 1.267, 5.296], [3.998, 8.523, 11.723], [8.22, 1.629, 8.181], [7.984, 8.463, 12.232], [4.416, 4.367, 12.118], [4.979, 0.571, 7.147], [3.121, 4.092, 7.564], [5.723, 1.354, 9.392], [8.955, 4.423, 11.145], [4.079, 5.938, 18.984], [8.508, 2.124, 5.142], [8.98, 1.999, 15.281], [9.2, 8.319, 5.758], [2.349, 5.489, 10.12], [8.0, 7.351, 5.152], [5.521, 9.285, 9.382], [5.835, 0.018, 8.4], [7.298, 9.268, 13.51], [1.862, 1.843, 8.658], [3.276, 1.653, 5.512], [2.752, 7.911, 8.312], [8.523, 2.209, 9.63], [3.262, 4.81, 8.983], [8.971, 5.92, 8.968], [9.777, 5.604, 10.329], [8.519, 10.14, 14.22], [0.784, 5.026, 10.196], [7.012, 6.582, 7.429], [1.764, 4.439, 16.38], [3.934, 6.487, 6.051], [2.245, 6.994, 9.547], [9.583, 1.3, 7.378], [5.411, 6.386, 5.357], [4.66, 1.943, 6.331], [0.157, 7.94, 5.109], [6.974, 6.236, 5.828], [9.697, 9.85, 10.695], [3.144, 2.07, 9.557], [8.628, 2.792, 11.116], [1.915, 0.639, 7.567], [9.534, 1.0, 5.774], [1.792, 3.168, 7.696], [2.84, 7.321, 5.192], [8.152, 7.243, 8.39], [7.395, 0.229, 7.993], [2.162, 9.77, 5.306], [4.149, 7.168, 7.493], [7.429, 4.682, 5.51], [3.195, 5.057, 6.276], [1.643, 8.293, 5.689], [4.849, 3.191, 11.076], [5.545, 5.481, 12.422], [9.048, 9.944, 5.507], [7.467, 2.858, 7.423], [4.066, 3.498, 13.461], [3.08, 5.147, 11.524], [4.208, 9.377, 10.399], [4.41, 3.12, 7.42], [1.981, 0.748, 5.921], [4.523, 1.832, 10.318], [0.682, 1.439, 9.698], [3.115, 9.248, 9.172], [4.168, 0.416, 11.12], [7.337, 3.072, 5.815], [9.196, 7.953, 7.361], [1.437, 8.235, 7.286], [8.911, 8.46, 10.908], [7.317, 2.494, 11.967], [8.844, 10.59, 17.325], [2.029, 1.081, 23.278], [0.276, 7.48, 23.702], [6.779, 6.144, 18.812], [2.032, 10.328, 21.694], [6.286, 2.158, 15.189], [5.53, 10.335, 21.69], [9.028, 1.082, 23.276], [5.529, 7.808, 21.891], [9.218, 3.566, 19.333], [5.529, 1.085, 23.275], [1.864, 4.004, 17.921], [3.978, 8.836, 20.046], [5.529, 2.558, 21.885], [7.57, 1.663, 13.75], [7.28, 8.922, 22.174], [7.28, 5.04, 23.647], [5.529, 6.334, 23.279], [0.281, 3.667, 22.176], [3.78, 5.039, 23.651], [6.926, 0.84, 19.046], [8.752, 10.25, 19.284], [4.594, 3.357, 15.339], [1.41, 10.486, 17.654], [1.814, 7.078, 19.019], [9.255, 8.177, 18.45], [0.608, 3.667, 20.133], [0.279, 5.037, 23.647], [9.03, 7.803, 21.881], [0.3, 9.516, 19.883], [7.282, 7.482, 23.701], [8.151, 5.801, 16.119], [7.28, 3.672, 22.173], [2.029, 7.8, 21.888], [4.69, 9.718, 17.734], [3.778, 8.92, 22.178], [8.428, 6.932, 19.662], [7.28, 10.29, 23.649], [0.278, 10.287, 23.645], [7.298, 3.722, 20.043], [2.029, 2.55, 21.886], [0.792, 3.491, 15.503], [3.711, 3.817, 20.112], [3.777, 7.48, 23.706], [5.465, 4.561, 19.51], [9.03, 2.554, 21.886], [5.77, 5.246, 15.066], [2.547, 8.307, 16.909], [2.134, 5.106, 19.539], [3.779, 3.671, 22.176], [3.877, 7.824, 18.288], [3.646, 1.203, 19.514], [9.355, 4.072, 15.508], [2.029, 6.331, 23.28], [5.529, 5.086, 21.692], [3.779, 2.23, 23.702], [3.781, 10.289, 23.651], [3.155, 10.397, 16.316], [7.278, 2.232, 23.7], [9.027, 10.331, 21.691], [5.22, 7.19, 16.745], [5.106, 10.524, 19.538], [9.03, 5.08, 21.69], [0.279, 2.229, 23.705], [9.644, 5.546, 19.078], [0.758, 8.535, 18.063], [8.712, 3.459, 17.404], [9.029, 6.333, 23.273], [9.747, 1.568, 19.383], [0.28, 8.917, 22.173], [2.031, 5.079, 21.695], [1.318, 0.134, 11.974], [6.367, 10.543, 13.164], [7.394, 8.82, 20.099], [3.734, 1.812, 16.171], [7.903, 8.193, 9.652], [0.618, 7.058, 14.975], [3.208, 4.814, 15.796], [6.449, 5.739, 16.78], [5.746, 4.021, 17.479], [4.436, 7.295, 14.562], [1.792, 10.632, 14.858], [1.494, 1.056, 19.709], [8.128, 3.933, 13.996], [4.12, 9.385, 14.848], [10.252, 10.723, 15.586], [2.16, 7.36, 14.056], [-0.012, 8.5, 16.006], [7.46, 5.882, 13.375], [7.411, 1.701, 17.058], [9.826, 6.102, 14.071], [0.843, 5.84, 16.397], [3.05, 10.124, 13.044]]}, "run_times": ["melt and quench of 2 cells with the learned potential PET-MAD, 64 runs (166 atoms): 2,129 to 5,341 s each on 4 vCPUs (AMD EPYC, Intel Xeon).", "r²SCAN relaxation, 128 runs (166 atoms): 112 to 781 s each on 16 vCPUs (AMD EPYC, Intel Xeon).", "HSE06 single point, 4 runs (166 atoms): 390 to 720 s each on 16 vCPUs (AMD EPYC, Intel Xeon)."]}